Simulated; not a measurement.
{"formula": "Pb5Cu(SeO3)4Cl4", "space_group": "C2/c", "property": "orbital make-up of the electronic states", "method": {"name": "r²SCAN, with Löwdin's projections of the states", "program": "our DFT code", "known_error": "In our tests on 61 crystals, our DFT code and VASP agreed within 0.05 eV on a centre and 1 point on a share nine times in ten, but another choice of orbitals often changes a share by 10 to 60% of itself, and typically moves a centre by 0.1 eV, or by 0.3 for an early metal's d and 0.7 for a metal's p."}, "notes": ["Our DFT code projects the states on free atoms' orbitals, made orthogonal by Löwdin's method, and our own script averages over energy, so counts and shares are approximate.", "A shell's centre is the mean energy of the middle 80% of its filled states, over all its element's atoms, and its marks are the means around their 10% and 90% points. Its count includes its share of the bonds, so a formally empty shell has one too.", "What a shell has below the lowest energy that is counted, as in the 2s bands of N, O and F, is left out, so its count can be short.", "Energies are from the valence-band top, and states are counted down to −12 eV, or −17 for Pb 6s. A shell may have gaps between its marks, so its centre is a mean and needn't be a level. Weight in a distant band can pull a mark far out, and the centre too.", "The shares of the highest filled and the lowest empty state are means over any states that are degenerate with them. Those within 0.3 eV can differ, since a flatter band nearby can outweigh that state.", "The rest of the states lies in shells that aren't named, such as most elements' outer s, or in no orbital, as between the atoms. Most metals' empty p shells aren't projected on, so their neighbours' counts and shares take in part of that weight.", "These states are calculated without spin–orbit coupling, which would split Pb 6p and Se 4p.", "The remaining notes are on the crystal's structure and ground state.", "r²SCAN can choose the wrong magnetic order, or give one to a crystal that really has none."], "caution": "The crystal's structure or ground state is in some doubt; see the notes after the results.", "values": {"filled_shells": {"Pb 6s": {"electrons_per_atom": 1.9, "centre_eV": -5.84, "lower_mark_eV": -7.7, "upper_mark_eV": -1.0}, "Pb 6p": {"electrons_per_atom": 0.9, "centre_eV": -3.39, "lower_mark_eV": -6.4, "upper_mark_eV": -1.6}, "Cu 3d": {"electrons_per_atom": 9.2, "centre_eV": -2.18, "lower_mark_eV": -4.4, "upper_mark_eV": -0.6}, "Se 4p": {"electrons_per_atom": 2.1, "centre_eV": -5.35, "lower_mark_eV": -7.1, "upper_mark_eV": -1.8}, "Cl 3p": {"electrons_per_atom": 5.6, "centre_eV": -1.87, "lower_mark_eV": -3.4, "upper_mark_eV": -0.9}, "O 2p": {"electrons_per_atom": 4.9, "centre_eV": -3.38, "lower_mark_eV": -6.9, "upper_mark_eV": -1.1}}, "shares_within_0.3_eV_of_the_valence_band_top_percent": {"Cu 3d": 47, "Cl 3p": 32, "O 2p": 13, "Pb 6s": 4, "Pb 6p": 2, "the rest": 3}, "shares_within_0.3_eV_of_the_conduction_band_bottom_percent": {"Cu 3d": 63, "O 2p": 29, "Se 4p": 1, "Pb 6p": 1, "the rest": 5}, "shares_of_the_highest_filled_state_percent": {"Cu 3d": 44, "Cl 3p": 30, "O 2p": 17, "Pb 6s": 5, "Pb 6p": 1, "the rest": 3}, "shares_of_the_lowest_empty_state_percent": {"Cu 3d": 64, "O 2p": 28, "Se 4p": 1, "Pb 6p": 1, "the rest": 5}}, "structure": {"cell": {"a": 24.939, "b": 5.447, "c": 14.182, "beta": 101.98}, "sites": [["Pb", "4e", 0, 0.0643, 0.25], ["Pb", "8f", 0.1086, 0.4331, 0.6772], ["Pb", "8f", 0.2309, 0.016, 0.1309], ["Cu", "4a", 0, 0, 0], ["Se", "8f", 0.0445, 0.4873, 0.9172], ["Se", "8f", 0.1653, 0.0093, 0.3254], ["Cl", "8f", 0.1103, 0.0205, 0.5392], ["Cl", "8f", 0.2067, 0.4975, 0.0392], ["O", "8f", -0.0001, 0.2392, 0.892], ["O", "8f", 0.0055, 0.2869, 0.0883], ["O", "8f", 0.0616, 0.4571, 0.3107], ["O", "8f", 0.1005, 0.0502, 0.765], ["O", "8f", 0.1855, 0.2527, 0.2654], ["O", "8f", 0.1957, 0.2236, 0.7709]], "relaxed_in": "r²SCAN", "starting_structure": "a measured one from the Crystallography Open Database"}, "ground_state": {"method": "r²SCAN", "program": "our DFT code", "energy_above_hull_meV_per_atom": 0, "magnetic_order": "antiferromagnetic"}, "notes_on_the_results": {"notes": ["The remaining notes are on the crystal's structure and ground state.", "Without a U, the gap in r²SCAN of a compound with moments on an open d shell can be several times too narrow."]}, "run_times": {"this_property": ["Our DFT code, r²SCAN single point with density of states (104 atoms, 3×3×3 k-mesh, 120-point k-mesh for the density of states, spin-polarised): 58 min on 16 vCPUs (AMD EPYC)."]}}